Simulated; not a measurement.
{"formula": "RbK2Br3", "space_group": "Immm", "property": "spin–orbit splittings at the band edges", "method": {"name": "r²SCAN with spin–orbit coupling", "program": "dft", "known_error": "In our tests on 11 semiconductors with no atom heavier than tellurium, r²SCAN's split-off energies were typically 5% under the measured ones (in Carrier and Wei, arXiv:cond-mat/0403409), while its gaps are usually too narrow, and its spin splittings have had only one test against measurement (Sakano et al., arXiv:1205.3005)."}, "notes": ["The bands, and so the gap, were made self-consistent with spin–orbit coupling, with no atom moved.", "The crystal has an inversion, which with time reversal keeps every level twofold, so no band's spins are split.", "The remaining notes are on the crystal's structure and ground state.", "The gap of a halide in r²SCAN+rVV10 is typically 25 to 35% too narrow, by our tests."], "values": {"r²SCAN_gap_without_the_coupling_eV": 5.07, "r²SCAN_gap_with_the_coupling_eV": 4.91, "valence_top_at": "Γ", "conduction_bottom_at": "Γ", "valence_spin_splitting_meV": 0, "valence_spin_splitting_coefficient_α_eV_Å": 0, "conduction_spin_splitting_meV": 0, "conduction_spin_splitting_coefficient_α_eV_Å": 0}, "structure": {"cell": {"a": 4.69, "b": 6.66, "c": 14.105}, "sites": [["Rb", "2a", 0, 0, 0], ["K", "4i", 0, 0, 0.3344], ["Br", "2d", 0.5, 0, 0.5], ["Br", "4j", 0.5, 0, 0.174]], "relaxed_in": "r²SCAN+rVV10", "starting_structure": "a calculated one from the Alexandria database"}, "ground_state": {"method": "r²SCAN+rVV10", "program": "dft", "energy_above_hull_meV_per_atom": 5, "magnetic_order": "none"}, "notes_on_the_results": {"notes": ["Without the coupling, the valence edge at Γ has three levels within 10 meV. With it, the second pair of levels there lies 4.3 meV lower than the first, and the third 401 meV lower. The closest fit to one threefold level has a split-off energy of 399 meV. That doesn't count as a value, since without the coupling another level lies 352 meV lower, and the coupling here may be strong enough to mingle the two.", "Without the coupling, the conduction edge isn't a threefold level that lies clear of the other bands, so it gets no split-off energy."]}, "run_times": {"this_property": ["r²SCAN single point, 2 runs (6 atoms): 4 s (48 k-points) and 6 s (200 k-points) on 4 vCPUs (Intel Xeon).", "r²SCAN single point with band energies, 2 runs (6 atoms, 48 k-points): 5 s (bands at 4 k-points) and 12 s (bands at 78 k-points) on 4 vCPUs (Intel Xeon).", "r²SCAN+SOC single point with band energies (6 atoms, 48 k-points, with a search for the band edges over many further k-points): 10 s on 16 vCPUs (Intel Xeon).", "Together these used 4.5 vCPU-minutes."]}}